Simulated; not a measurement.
{"formula": "BaAtF", "space_group": "P4/nmm", "property": "effective masses", "method": {"name": "r²SCAN+rVV10 without spin–orbit coupling or phonons, as the bare bands' conductivity masses, averaged over each edge's carriers at 300 K", "program": "The DFT code and BoltzTraP2 26.3.1", "known_error": "Without spin–orbit coupling, masses in compounds of Tl, Pb, Bi, Po or At can be far off, and in our tests on two lead chalcogenides were about four times the measured ones or more."}, "notes": ["A carrier's mass is the harmonic mean over directions.", "The distance to the next band is the least at one k-point, among the states within 0.1 eV of the edge.", "Spin–orbit coupling on its heavy atoms can change the masses markedly.", "Spin–orbit coupling splits a degenerate valence top, and can make the holes' density-of-states mass lighter.", "The remaining notes are on the crystal's structure and ground state.", "Nearly all the compounds of At from which the hull is built are copies of like elements' compounds, so a missing competing phase is likelier than usual.", "Spin–orbit coupling, left out unless a result names it, is strong in At. In our r²SCAN tests it raised four astatides' formation energies by 0.2 eV per At atom, lowered KAtF₄'s by as much, and narrowed the astatides' gaps by up to 0.9 eV.", "The gap in r²SCAN+rVV10 is typically 20 to 30% too narrow, by our tests.", "With spin–orbit coupling a gap in r²SCAN+rVV10 is usually too narrow, so it needn't be nearer the real one than the gap without."], "values": {"electron_mass_mₑ": 0.47, "electron_masses_by_direction_mₑ": {"in the ab plane": 0.37, "along c": 1.1}, "electron_density_of_states_mass_mₑ": 0.52, "effective_density_of_conduction_states_at_300_K_per_cm3": 9.4e+18, "conduction_bottom_at": "Γ", "distance_to_the_next_conduction_band_eV": 0.19, "hole_mass_mₑ": 1.6, "hole_masses_by_direction_mₑ": {"in the ab plane": 1.1, "along c": 28}, "hole_density_of_states_mass_mₑ": 3.5, "effective_density_of_valence_states_at_300_K_per_cm3": 1.6e+20, "valence_top_at": "Γ", "distance_to_the_next_valence_band_eV": 0.0}, "structure": {"origin_choice": 2, "cell": {"a": 4.683, "c": 8.255}, "sites": [["Ba", "2c", 0.25, 0.25, 0.159], ["At", "2c", 0.25, 0.25, 0.6537], ["F", "2a", 0.75, 0.25, 0]], "relaxed_in": "r²SCAN+rVV10", "starting_structure": "a guess, made by putting other elements into another crystal's structure, with its cell estimated from like compounds, by learned potentials and a fit to DFT's volumes"}, "ground_state": {"method": "r²SCAN+rVV10", "program": "dft", "energy_above_hull_meV_per_atom": 0, "magnetic_order": "none"}, "notes_on_the_results": {"notes": ["Two bands meet at the valence top, to within 5 meV."]}, "run_times": {"this_property": ["r²SCAN+rVV10 single point with band energies, 3 runs (6 atoms, 75 k-points): from 20 s (bands at 40 k-points) to 33 s (bands at 140 k-points) on 4 vCPUs (Intel Xeon), summing to 76 s.", "r²SCAN+rVV10 single point with band energies, 3 runs (6 atoms, 75 k-points): from 10 s (bands at 194 k-points) to 17 s (bands at 320 k-points) on 16 vCPUs (Intel Xeon), summing to 43 s.", "BoltzTraP2, band interpolation and Boltzmann transport (6 atoms, 6 bands, 413 irreducible k-points): 11 s on 4 vCPUs (AMD EPYC).", "Together these used 17 vCPU-minutes."]}}